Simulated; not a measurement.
{"formula": "FeCr2S4", "space_group": "Fd-3m", "property": "sound speeds, the Debye temperature, and rough estimates of the thermal conductivity", "method": {"name": "Christoffel's equation for sound, starting from the crystal as relaxed in LAK", "program": "VASP 6.6.1", "in_general": "The elastic constants, from strained cells in the ground state's own method, give the speeds and the Debye temperature. Cahill's model gives the conductivity of a glass, and Slack's formula a rough one for the crystal, with no scattering calculated and the anharmonicity guessed from Poisson's ratio. In our test on 51 measured crystals, with r²SCAN's elastic constants, Slack's was typically off by a factor of 2.6, either way. The ground state's own program gives the stresses. Our own scripts fit the elastic constants to them, and apply the published formulas."}, "caution": "Some of these results are doubtful; see the notes after them.", "values": {"longitudinal_sound_speed_of_a_polycrystal_in_km/s": null, "shear_sound_speed_of_a_polycrystal_in_km/s": null, "Debye_mean_of_the_sound_speeds_in_km/s": null, "highest_sound_speed_in_any_direction_in_km/s": null, "lowest_sound_speed_in_any_direction_in_km/s": null, "acoustic_impedance_of_a_polycrystal_in_MRayl": null, "Debye_temperature_from_the_elastic_constants_in_K": null, "least_lattice_thermal_conductivity_at_300_K_by_Cahill's_model_in_W/(m_K)": null, "lattice_thermal_conductivity_at_300_K_by_Slack's_formula_in_W/(m_K)": null}, "structure": {"origin_choice": 2, "cell": {"a": 10.144}, "sites": [["Fe", "8a", 0.125, 0.125, 0.125], ["Cr", "16d", 0.5, 0.5, 0.5], ["S", "32e", 0.2592, 0.2592, 0.2592]], "relaxed_in": "LAK", "starting_structure": "a measured one from the Crystallography Open Database"}, "notes_on_the_results": {"notes": ["Sound, from the elastic constants by VASP's LAK: not settled. A strained cell lies 0.1 meV per atom lower than it would if its stress were linear in the strain, so the stresses give no reliable elastic constants. That can happen where a strain lets an open shell's orbitals or spins settle into another state, or where the crystal is near an instability."]}, "run_times": {"this_calculation": ["The learned potential PET-OMat, finite-difference Hessian to precondition DFT's relaxation, 7 runs (28 atoms): 10 to 14 s each on 4 vCPUs (Intel Xeon), summing to 85 s.", "VASP, LAK relaxation in a fixed cell for the elastic constants, 7 runs (28 atoms, 96 k-points, spin-polarised): from 89 min (5 steps) to 3.7 h (4 steps) on 32 vCPUs, summing to 18 h.", "Together these used 589 vCPU-hours."]}}